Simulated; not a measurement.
{"material": "amorphous SiO₂/largely crystalline HfO₂ with an oxide layer of W, at 3.6×10¹⁴ cations/cm²", "family": "thinner and thicker dipole layers between amorphous silica and largely crystalline hafnia", "design": {"dopant": "W", "codopant": null, "share": 50, "cations": 4}, "added_cations_1e14_per_cm2": {"W": 3.63}, "method": "Learned potentials made this structure. NEP89 quenched the two films, and PET-MAD relaxed them, and then, with every mass set to 25 u, melted the middle of the stack at 5000 K, held it at 3200 K for 4.5 ps, cooled it to 1400 K in 9 ps and then to 100 K, and relaxed it. r²SCAN at 500 eV (PAW, Γ point, dipole correction) then relaxed it for up to 12 steps, towards 0.12 eV/Å. Atoms tagged 0 stayed where the potentials put them, and those tagged 2 moved as one body. The undoped stacks' and crystalline oxides' values were calculated beforehand in the DFT code, with the same PAW files. A threshold shift is the vacuum step of a blank, which is the same stack with a layer of HfO₂, less this stack's. The blank's layer has as many cations as this one. What HSE06 adds to the blank is taken from a blank with eight. No cell was tested for whether bonds still join the silica to the hafnia.", "check_against_measurements": "At this dose the method failed its check. With La, Al and Y, mean shifts from the blank were 0.165 V off, where predicting no shift gives 0.166, though the three came out in the measured order. From the stack with no layer, which wasn't the check's zero, they were 0.05 V off. The measured values were interpolated or scaled from other doses, and the other elements and quantities are unchecked at this one. No measured shift was compared for W.", "limits": "There is no silicon channel, gate metal or fixed charge, and the layer was put at the interface by hand. The potentials have no explicit long-range electrostatics. PET-MAD's energies favour large dipoles more than r²SCAN's do, so it probably exaggerates differences between layers. The slab's free faces can set its gap. The melt's height is fixed by an assumed volume for each oxide, which the added thickness mostly repeats.", "note": "This is one small glass. Its step scatters from glass to glass by 0.6 to 1.2 V, depending on the layer, so only the mean of many is a prediction. A state's shares are as the DFT code divides it among the atoms, and another division would give other shares.", "zero_of_the_shifts": "The blank only adds HfO₂ to HfO₂, which should shift nothing, yet its vacuum step lies 0.21 ± 0.05 V from that of the stack with no layer, for an unknown cause. So the zero of these shifts is unsure by about that much, and those from the blank were mostly more negative than the measured ones. This layer's mean shift is negative from the blank and positive from the stack with no layer, so the calculation doesn't show which way it moves a threshold.", "threshold_shift_of_all_cells_V": {"mean": -0.189, "standard_error": 0.075, "cells": 126, "mean_from_the_stack_with_no_layer": 0.023}, "r2SCAN": {"vacuum_step_hafnia_less_silica_eV": -1.133, "slab_gap_eV": 3.37, "highest_filled_state_shares": {"Si": 0.0, "O": 0.95, "Hf": 0.05, "W": 0.0}, "lowest_empty_state_shares": {"Si": 0.0, "O": 0.38, "Hf": 0.06, "W": 0.56}, "threshold_shift_V": -0.223, "largest_force_left_eV_per_angstrom": 0.091, "dopants": {"W": {"effective_coordination_number": 4.92, "oxygen_bond_angstrom": 1.858, "share_of_its_oxygens_on_Si": 0.25, "share_of_its_oxygens_on_Hf": 0.75}}, "Si_O_Si_bridges": 44, "oxygens_on_one_Si": 8, "O_O_bonds": 0}, "structure_from_the_learned_potentials": {"cell_angstrom": [10.5, 10.5, 29.0], "elements": "Si Si O O O O Si Si O Si Si Si O O Si O O O O O Si Si Si O Si Si O O Si Si O Si O O O O O Si Si O O O O O O O O O O O Si O Si O O O Si O O O Si O O O O O O O O Si Si O O O O O O O O Hf Hf O Hf Hf O O Hf O O Hf Hf O O O Hf O O O O O O O Hf O O Hf Hf Hf Hf O O Hf Hf O O O Hf Hf O O O O O O Hf O O Hf Hf O O O O Hf O O Hf O O O Hf O Hf O O O W O O O O W O O O O O O W W", "tags": "0101000101110111110101010110000011101111000110111011010110100001100110101222221122222221122112121212111111122221122122211121221212122111112211111111111111111111", "positions_angstrom": [[0.085, 1.847, 6.486], [0.998, 8.063, 9.482], [5.733, 1.923, 9.149], [1.857, 3.666, 11.839], [9.48, 2.924, 5.855], [9.494, 8.159, 6.426], [8.336, 3.964, 6.482], [0.537, 0.438, 12.732], [6.788, 7.422, 6.196], [3.488, 3.402, 11.611], [6.941, 1.985, 10.24], [5.1, 0.725, 12.255], [6.843, 3.628, 5.907], [3.303, 7.819, 12.121], [4.736, 8.102, 11.489], [4.431, 4.497, 12.432], [5.65, 6.936, 12.195], [9.917, 9.812, 12.639], [8.656, 5.58, 6.377], [9.356, 7.233, 13.522], [0.212, 9.227, 6.777], [0.32, 3.182, 11.444], [4.4, 2.756, 8.754], [9.529, 3.812, 12.283], [8.275, 7.118, 6.858], [8.787, 7.088, 9.955], [1.172, 8.617, 10.985], [4.267, 8.167, 5.415], [3.259, 9.254, 6.165], [3.869, 7.798, 8.533], [1.657, 8.867, 6.054], [5.261, 3.991, 6.168], [6.609, 8.12, 15.595], [8.381, 5.707, 10.646], [0.373, 1.379, 14.077], [4.216, 2.88, 5.543], [4.992, 9.68, 11.795], [7.676, 9.29, 15.225], [5.667, 5.49, 12.971], [3.703, 3.496, 10.007], [1.594, 2.156, 5.937], [10.28, 0.24, 6.29], [2.362, 7.375, 8.961], [4.775, 7.929, 9.877], [0.389, 1.558, 11.567], [8.092, 7.309, 8.478], [8.379, 1.551, 9.606], [3.945, 1.856, 11.939], [7.254, 3.491, 10.689], [3.715, 9.208, 7.735], [8.15, 4.462, 11.619], [8.496, 8.224, 11.113], [5.203, 6.975, 6.094], [7.126, 4.826, 12.794], [8.313, 3.641, 8.062], [7.713, 9.227, 13.602], [8.893, 8.53, 12.696], [0.012, 2.103, 8.088], [10.358, 6.935, 9.594], [4.516, 6.73, 7.534], [3.172, 1.799, 6.214], [5.078, 5.465, 5.468], [3.427, 1.845, 7.825], [1.376, 7.674, 13.688], [10.263, 3.583, 9.979], [3.462, 0.288, 5.658], [4.916, 3.97, 7.78], [5.077, 0.741, 13.877], [6.5, 1.189, 11.577], [9.313, 2.744, 8.956], [1.908, 8.534, 12.454], [0.502, 9.185, 8.396], [9.378, 6.138, 16.352], [4.214, 4.306, 21.772], [1.737, 2.55, 23.53], [4.546, 6.055, 23.584], [9.796, 2.548, 23.585], [1.737, 6.053, 23.531], [1.693, 2.613, 16.232], [0.302, 6.46, 14.855], [3.103, 9.552, 22.057], [6.986, 9.554, 23.529], [5.691, 7.801, 23.159], [0.44, 4.298, 23.16], [4.214, 0.803, 21.773], [1.686, 7.803, 21.572], [0.439, 7.799, 23.159], [10.395, 4.351, 17.964], [7.974, 2.543, 19.95], [0.442, 0.798, 23.16], [8.354, 9.551, 22.057], [0.111, 5.97, 19.62], [5.455, 9.518, 19.68], [9.466, 0.8, 21.772], [3.836, 2.524, 18.057], [6.936, 7.799, 21.572], [2.787, 2.564, 19.911], [1.737, 9.55, 23.53], [2.769, 9.605, 19.989], [6.988, 6.054, 23.532], [7.99, 0.897, 17.996], [5.482, 2.699, 19.207], [6.574, 4.415, 19.513], [4.519, 2.317, 16.059], [5.487, 5.988, 19.912], [1.123, 7.807, 19.557], [1.399, 4.31, 19.482], [3.102, 6.055, 22.058], [5.689, 0.801, 23.16], [4.545, 9.551, 23.584], [6.984, 2.55, 23.529], [3.915, 9.505, 18.304], [9.295, 9.763, 18.125], [9.797, 6.049, 23.582], [1.686, 4.302, 21.574], [7.322, 6.857, 17.725], [8.353, 2.548, 22.058], [8.353, 6.05, 22.057], [4.543, 2.555, 23.585], [5.238, 5.186, 17.313], [0.24, 2.581, 19.742], [0.454, 4.464, 14.455], [9.464, 4.297, 21.773], [8.091, 6.075, 19.901], [3.103, 2.554, 22.057], [6.936, 0.801, 21.573], [8.982, 9.266, 16.146], [5.688, 4.303, 23.161], [9.264, 2.561, 18.31], [6.933, 4.303, 21.574], [2.329, 8.134, 17.986], [1.686, 0.804, 21.572], [9.464, 7.8, 21.77], [6.475, 7.639, 19.465], [0.225, 9.635, 19.689], [2.604, 6.134, 19.723], [6.633, 0.751, 19.433], [2.789, 4.247, 17.967], [4.215, 7.803, 21.771], [9.796, 9.549, 23.584], [1.38, 0.828, 19.495], [9.834, 7.743, 18.306], [3.148, 6.271, 17.559], [5.331, 0.59, 17.738], [7.977, 4.335, 18.041], [7.977, 9.505, 19.739], [9.204, 5.912, 18.14], [3.964, 9.858, 16.025], [4.974, 7.723, 17.936], [6.9, 0.203, 15.605], [1.618, 6.222, 16.327], [5.117, 0.646, 15.731], [5.781, 5.679, 14.602], [2.795, 0.796, 18.044], [1.956, 10.147, 12.833], [4.066, 7.043, 15.832], [0.001, 0.878, 17.915], [9.351, 2.679, 16.137], [0.34, 2.824, 15.211], [5.733, 6.6, 16.236]]}, "structure_after_r2SCAN": {"cell_angstrom": [10.5, 10.5, 29.0], "elements": "Si Si O O O O Si Si O Si Si Si O O Si O O O O O Si Si Si O Si Si O O Si Si O Si O O O O O Si Si O O O O O O O O O O O Si O Si O O O Si O O O Si O O O O O O O O Si Si O O O O O O O O Hf Hf O Hf Hf O O Hf O O Hf Hf O O O Hf O O O O O O O Hf O O Hf Hf Hf Hf O O Hf Hf O O O Hf Hf O O O O O O Hf O O Hf Hf O O O O Hf O O Hf O O O Hf O Hf O O O W O O O O W O O O O O O W W", "tags": "0101000101110111110101010110000011101111000110111011010110100001100110101222221122222221122112121212111111122221122122211121221212122111112211111111111111111111", "positions_angstrom": [[0.085, 1.847, 6.486], [1.002, 8.086, 9.484], [5.733, 1.923, 9.149], [1.766, 3.73, 11.791], [9.48, 2.924, 5.855], [9.494, 8.159, 6.426], [8.336, 3.964, 6.482], [0.31, 0.534, 12.761], [6.788, 7.422, 6.196], [3.375, 3.441, 11.496], [6.906, 2.047, 10.267], [4.933, 0.784, 12.116], [6.843, 3.628, 5.907], [3.195, 7.961, 12.253], [4.602, 8.146, 11.512], [4.334, 4.481, 12.346], [5.503, 6.963, 12.204], [9.636, 9.973, 12.601], [8.656, 5.58, 6.377], [8.893, 7.475, 13.471], [0.212, 9.227, 6.777], [0.239, 3.227, 11.414], [4.4, 2.756, 8.754], [9.401, 3.806, 12.229], [8.275, 7.118, 6.858], [8.742, 7.16, 9.972], [1.176, 8.774, 10.928], [4.267, 8.167, 5.415], [3.259, 9.254, 6.165], [3.869, 7.798, 8.533], [1.657, 8.867, 6.054], [5.261, 3.991, 6.168], [5.994, 8.198, 15.176], [8.33, 5.807, 10.718], [0.069, 1.545, 14.052], [4.216, 2.88, 5.543], [4.888, 9.744, 11.658], [7.043, 9.437, 14.984], [5.515, 5.496, 12.929], [3.632, 3.587, 9.908], [1.594, 2.156, 5.937], [10.28, 0.24, 6.29], [2.362, 7.375, 8.961], [4.699, 7.898, 9.913], [0.319, 1.608, 11.549], [8.092, 7.309, 8.478], [8.366, 1.608, 9.682], [3.783, 1.862, 11.672], [7.149, 3.585, 10.657], [3.715, 9.208, 7.735], [8.034, 4.53, 11.62], [8.33, 8.374, 10.999], [5.203, 6.975, 6.094], [7.008, 4.875, 12.812], [8.313, 3.641, 8.062], [7.284, 9.499, 13.373], [8.539, 8.765, 12.594], [0.012, 2.103, 8.088], [10.333, 6.997, 9.691], [4.516, 6.73, 7.534], [3.172, 1.799, 6.214], [5.078, 5.465, 5.468], [3.427, 1.845, 7.825], [1.012, 7.644, 13.503], [10.237, 3.642, 9.942], [3.462, 0.288, 5.658], [4.916, 3.97, 7.78], [4.641, 0.852, 13.704], [6.392, 1.295, 11.608], [9.313, 2.744, 8.956], [1.734, 8.608, 12.457], [0.502, 9.185, 8.396], [8.712, 6.415, 16.134], [3.271, 4.637, 21.524], [0.794, 2.882, 23.282], [3.603, 6.387, 23.336], [8.853, 2.88, 23.336], [0.794, 6.384, 23.282], [1.026, 2.906, 16.321], [-0.207, 6.641, 14.723], [2.16, 9.884, 21.809], [6.043, 9.886, 23.28], [4.748, 8.133, 22.91], [-0.503, 4.629, 22.911], [3.271, 1.135, 21.525], [0.743, 8.135, 21.323], [-0.504, 8.131, 22.91], [9.648, 4.637, 17.711], [7.092, 2.88, 19.695], [-0.501, 1.13, 22.911], [7.411, 9.883, 21.808], [-0.732, 6.259, 19.39], [4.586, 9.842, 19.497], [8.523, 1.132, 21.524], [3.006, 2.82, 17.736], [5.993, 8.13, 21.323], [1.907, 2.867, 19.631], [0.794, 9.882, 23.282], [1.878, 9.911, 19.746], [6.045, 6.386, 23.283], [7.194, 1.234, 17.78], [4.633, 2.996, 18.916], [5.698, 4.765, 19.199], [3.777, 2.502, 15.782], [4.607, 6.35, 19.626], [0.294, 8.132, 19.301], [0.602, 4.612, 19.226], [2.16, 6.386, 21.809], [4.746, 1.133, 22.911], [3.602, 9.883, 23.335], [6.041, 2.882, 23.28], [3.111, 9.813, 18.098], [8.474, 10.084, 17.886], [8.854, 6.381, 23.333], [0.743, 4.634, 21.326], [6.576, 7.197, 17.47], [7.41, 2.88, 21.81], [7.41, 6.381, 21.808], [3.6, 2.887, 23.337], [4.674, 5.395, 17.215], [-0.62, 2.893, 19.517], [0.01, 4.643, 14.383], [8.521, 4.629, 21.525], [7.208, 6.4, 19.659], [2.16, 2.886, 21.808], [5.993, 1.133, 21.324], [8.325, 9.463, 15.938], [4.745, 4.635, 22.912], [8.448, 2.884, 18.088], [5.99, 4.635, 21.326], [1.601, 8.424, 17.782], [0.743, 1.136, 21.324], [8.521, 8.132, 21.521], [5.655, 7.988, 19.226], [-0.633, 9.957, 19.439], [1.747, 6.464, 19.54], [5.796, 1.097, 19.188], [2.144, 4.621, 17.829], [3.272, 8.135, 21.522], [8.853, 9.881, 23.335], [0.546, 1.142, 19.235], [9.019, 8.056, 18.109], [2.531, 6.604, 17.446], [4.576, 0.833, 17.501], [7.226, 4.656, 17.809], [7.103, 9.807, 19.47], [8.449, 6.213, 17.899], [3.208, 10.085, 15.763], [4.243, 8.067, 17.634], [6.193, 0.235, 15.535], [0.959, 6.509, 16.28], [4.423, 0.818, 15.537], [5.428, 5.639, 14.559], [2.024, 1.062, 17.822], [1.681, 10.187, 12.958], [3.47, 7.069, 15.569], [-0.799, 1.188, 17.655], [8.697, 2.93, 15.867], [-0.21, 3.019, 15.131], [5.146, 6.753, 16.03]]}, "run_times": ["melt and quench of 2 cells with the learned potential PET-MAD, 64 runs (160 atoms): 2,167 to 4,503 s each on 4 vCPUs (AMD EPYC, Intel Xeon).", "r²SCAN relaxation, 128 runs (160 atoms): 120 to 863 s each on 16 vCPUs (AMD EPYC, Intel Xeon).", "HSE06 single point, 4 runs (160 atoms): 440 to 1,287 s each on 16 vCPUs (AMD EPYC, Intel Xeon)."]}